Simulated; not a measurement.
{"formula": "BaFe2F7", "space_group": "P-1", "property": "band gap", "method": {"name": "HSE06, without phonons or spin–orbit coupling", "program": "dft", "known_error": "In our tests on 44 magnetic insulators of 3d metals, HSE06 missed the measured gap, mostly an edge of absorption, by 0.7 eV on average, and was usually too wide."}, "notes": ["The least direct gap is taken within one spin.", "HSE06's band edges were sought on its k-mesh, at points where the ground state's bands lie at or near their edges, and where its own levels pointed to a narrower gap. So a place that symmetry doesn't fix is usually taken from those bands, and is only rough.", "HSE06 can hold up moments and open a false gap in a compound that is really a metal, as many with one d electron or a mixed valence are.", "Coordinates of k are in the reciprocal axes of the conventional cell.", "The remaining notes are on the crystal's structure and ground state.", "r²SCAN+U can choose the wrong magnetic order, or give one to a crystal that really has none.", "With a U, an order of the d orbitals can distort a crystal far more than it really does."], "caution": "The crystal's structure or ground state is in some doubt; see the notes after the results.", "structure": {"cell": {"a": 5.656, "b": 7.354, "c": 7.408, "alpha": 85.14, "beta": 69.86, "gamma": 68.84}, "sites": [["Ba", "2i", 0.2411, 0.1939, 0.331], ["Fe", "2i", 0.123, 0.7932, 0.0785], ["Fe", "2i", 0.3909, 0.4158, 0.7002], ["F", "2i", 0.01, 0.5811, 0.1699], ["F", "2i", 0.0263, 0.9135, 0.3209], ["F", "2i", 0.2167, 0.0344, 0.9637], ["F", "2i", 0.2416, 0.6961, 0.8099], ["F", "2i", 0.2579, 0.532, 0.4642], ["F", "2i", 0.4823, 0.1603, 0.5905], ["F", "2i", 0.4941, 0.6866, 0.0575]], "relaxed_in": "r²SCAN+U (U = 2.5 eV on Fe)", "starting_structure": "a calculated one from the Open Quantum Materials Database"}, "values": {"band_gap_eV": 1.15, "gap_type": "between opposite spins", "valence_top_at": "zone-boundary point k = (0, 0.5, −0.5)", "conduction_bottom_at": "zone-boundary point k = (0.5, 0.5, 0.5)", "least_direct_gap_eV": 3.33, "least_direct_gap_at": "near k = (0.42, 0.04, 0.39)", "sizes_of_the_largest_moments_within_atomic_spheres_μB": {"Fe": 4.05, "F": 0.12}}, "ground_state": {"method": "r²SCAN+U", "program": "dft", "energy_above_hull_meV_per_atom": 7, "band_gap_eV": 0.55, "magnetic_order": "ferrimagnetic", "kind_of_order_is_decided_in_this_method": false}, "notes_on_the_results": {"notes": ["The valence top is in the majority spin, and the conduction bottom in the other.", "The remaining notes are on the crystal's structure and ground state.", "The crystal's relaxation began in space group C2/c with 20 atoms in the primitive cell, and didn't keep that symmetry.", "Started from a learned potential's guess instead, DFT relaxes the crystal into another form, with space group C2 and 13.41 Å³ per atom, which is 5 meV per atom lower.", "The crystal lies 7 meV per atom above another structure of this formula, one from the Materials Project in space group P2_1/c."]}, "run_times": {"this_property": ["HSE06 single point with band energies (20 atoms, 36 k-points, bands at 8 k-points, spin-polarised): 2.1 min on 16 vCPUs (AMD EPYC)."]}}